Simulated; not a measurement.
{"film": "amorphous In–Ga oxide (In:Ga = 1:5)", "defect": "one added H", "series": "Added H atoms in amorphous In–Ga oxide (In:Ga = 1:5), from site to site", "method": "Plane-wave PAW DFT in our DFT code, at the one k-point (¼, ¼, ¼) and at the film's own fixed lattice. r²SCAN found the structures, with the middle of a smooth cutoff at 330 eV in the searches and then at 540 eV. HSE06, DD-PBE0 and HISS are single points at those structures, at 510 eV. DD-PBE0 has 1/ε∞ = 0.298 of exact exchange, by the film's calculated ε∞, and HISS is a double range-separated hybrid. An even number of electrons was relaxed without spin, and then tested for a lower magnetic state in r²SCAN, but in the hybrids only at saddles with a narrow gap. \"HSE06, relaxed\" is no single point, but has each structure converged again in HSE06. At each charge DFT relaxed starting structures about the site, and for a full shell that stayed there a learned potential proposed more. The lowest form at the site was taken, which needn't be the lowest in the cell. Where hops were searched, it then settled, step by step, into any lower minimum that it reaches with its electrons kept, either over less than 0.2 eV or, if that minimum is no hop away, by a way no higher than its lowest hop. Values are for the settled form unless they say otherwise. H was searched throughout one sphere, of radius 3.5 Å about an O, so its forms lie at different places. At +1 it's a hydroxyl. At −1 it was searched as H⁻ on metal, and separately as a hydroxyl beside two electrons that metals trap within 4.2 Å of the H, and a level takes the lower of those in each method unless it says otherwise. That second search mostly began by drawing two metals together as the O between them made way. It had no learned potential, hops or settling, so how fast its form arises is unknown, and charge 0 wasn't started from it. A hop moves an O or H by over 1.5 Å to another site, or changes what an H is bonded to. It keeps any trapped electrons at every minimum and saddle on its way, and in r²SCAN has a barrier back of at least 0.15 eV. Its barrier is r²SCAN's highest saddle over the start, with no zero-point energy or correction for images. Where it has several, those within 0.1 eV of that one were tested too, and some lower ones, as where its prefactor is large. Its rate adds the waiting time over any of them that lengthens the wait by a quarter or more in some method. An untested one may still be the slowest. A rate is along that one way, and counts no time in any minimum but the start. A hop's end may fall further. A single hop may be undone, so these aren't the activation energies of diffusion. Climbing-image nudged elastic bands (NEBs) ran towards the likeliest neighbouring minima. A saddle was sought at each hump, and any that converged was relaxed down both sides, until saddles, or NEBs with no hump, joined the two ends, or a few rounds had run. The lowest hops found are given, with each sort of end in turn. Rates are from harmonic transition-state theory with quantum modes and no thermal expansion, times Skodje and Truhlar's tunnelling factor for a parabolic barrier. A prefactor is one saddle's rate divided by exp(−barrier/kT), so it includes the zero-point energy, which the barrier leaves out. Every method's rate has r²SCAN's prefactor, in which any other mode within 15 cm⁻¹ of zero counts as 15. The modes are the whole cell's, at the lower cutoff. Structures and charges are r²SCAN's. In, Ga and Zn count as bonded to O within 2.65, 2.35 and 2.5 Å, and to H within 2.45, 2.2 and 2.25. A bond to O is broken or made if it passes that by 0.15 Å on both sides. Coordinates are in Å from the O, the vacant site, the H or the middle of two H.", "film's_making": "The film is modelled by 8 cubic, periodic and stoichiometric cells of 180 atoms, with no surface and no hydrogen of their own. A learned potential cooled each from a melt, at 10 K/ps from 1,900 to 700 K, at no pressure. r²SCAN relaxed the cells to zero pressure, though a cube keeps a shear stress of about 1 GPa, and aged them: it put a vacancy (neutral, and +2) or a proton at each O, or a hydride beside each metal atom, relaxed, undid that and relaxed again, and kept any form that was over 0.04 eV lower with no O–O or metal–metal bond. A wider search can still find lower ones. A sputtered or ALD film isn't made so, and its structure may differ.", "known_errors": "At 34 sites r²SCAN's search was repeated with twice the effort and another seed. Of their 50 lowest barriers, 37 stayed within 0.05 eV. The rest moved by a median of 24%, and three several-fold, mostly as the defect began in another form. At the full cutoff and with opposite finite differences, 12 hops' r²SCAN prefactors moved by 0.08 of a decade (root mean square; 20%), but the harmonic approximation itself wasn't tested. Converged again in cells eight times as large, in r²SCAN at the lower cutoff, 61 barriers moved by 0.10 eV (root mean square; 12% of their mean), and most where the defect rearranges the film widely. Nine more had saddles whose filled level lay over r²SCAN's conduction edge or within 0.3 eV of it, and at least four of those ionised. Even with their electrons kept at the defect, the nine fell by 25% on average (17% in HSE06 at those structures), and two by over 75%. At the same structures, 31 r²SCAN barriers differed in VASP by 0.05 eV (root mean square; 6%). Against the RPA at the same structures, 36 barriers of defects with H were on average 12% lower in r²SCAN, and 7 to 8% in HSE06 and DD-PBE0, while HISS's scattered by 12%. For 24 of bare vacancies, the root mean square difference was 5% in HSE06 and DD-PBE0, 10% in r²SCAN and 14% in HISS. ", "lab_check": "We found no measurement of single hops in a film, or of H⁻'s, so only H⁺'s long-range diffusion was tested. For H⁺ in crystalline In₂O₃, HSE06's diffusivity at 450 °C was 6 times the measured one, within our bar of 30 times, but its activation energy was 44% (0.21 eV) too high, which misses our bar of 25%. In amorphous InGaZnO₄, HSE06's diffusivity (a geometric mean of eight cells) was off from four measured ones by a factor of 12 (from the logarithms' root mean square), within the bar of 30, being about 12 times too low at 100 °C and 19 times too high at 400. Its activation energy was 54% (0.44 eV) over the slope through those four, which misses the bar of 25%, and the other methods' were 46 to 68% over. The search was widened after the first comparison, in which HSE06 had a factor of 14 and 61%. The four are from one study, by way of a later paper's figure, of films rich in H whose ratio we took to be 1:1:1, and don't lie on one line: deuterium's slope up to 200 °C is 0.89 eV, and H's from 300 °C is 1.29. In crystalline ZnO, where we set no bar as measured slopes disagree, HSE06's diffusivity at 300 °C was about 85 times two measured ones, which traps may lower. Models of films' anneals and transistors' drift that were built on like calculations have missed their tests against measurements.", "cell": {"atoms": "In12 Ga60 O108", "side_Å": 13.06, "film's_density_g/cm³": 5.5}, "site": "cell 3, site 151, an O that was chosen at random, apart from its cell's others", "charges": [{"charge": "+1", "start": {"hydrogen_is": "a hydroxyl", "hydrogen": [{"nearest_O_Å": 0.987, "next_O_Å": 1.71, "between_those_O_Å": 2.67, "nearest_O's_metals": "Ga at 1.84 Å (4 O), In at 2.15 Å (6 O)", "Bader_charge_e": 0.61}]}, "search": "19 relaxations at neighbouring places, 21 NEBs and 24 saddles", "hops": [{"hop": "the proton moves to another O", "saddles_on_the_way": 1, "H_moves_Å": [3.05], "film's_change": {"furthest_move": "O by 0.86 Å", "move_over_0.5_Å": "2 O", "bonds_broken": "1 Ga–O", "bonds_made": "1 Ga–O"}, "saddle": {"its_unstable_mode_moves_most": "H", "hydrogen": [{"nearest_O_Å": 1.208, "next_O_Å": 1.25, "between_those_O_Å": 2.42, "nearest_O's_metals": "Ga at 1.85 Å (5 O), Ga at 1.86 Å (4 O)", "Bader_charge_e": 0.62}], "atoms_within_3.5_Å_of_the_moving_H_xyz": "H 0.00 0.00 0.00; O 1.18 -0.24 -0.10; O -1.13 0.17 0.52; Ga 1.63 1.01 1.19; Ga -0.32 -1.58 1.61; O 0.37 -0.05 2.44; Ga -2.42 0.34 -0.77; O -1.34 0.38 -2.29; Ga 2.16 -1.56 -0.96; Ga -0.64 -1.25 -2.53; O 0.58 -2.81 0.49; In -1.25 1.47 2.37; O 1.99 2.34 -0.22; O -1.53 -2.42 -1.37; O 0.93 -2.15 -2.19; O 0.60 2.51 1.91", "imaginary_wavenumber_cm⁻¹": 984}, "end": {"hydrogen_is": "a hydroxyl", "hydrogen": [{"nearest_O_Å": 0.974, "next_O_Å": 1.96, "between_those_O_Å": 2.52, "nearest_O's_metals": "Ga at 1.87 Å (4 O), Ga at 1.92 Å (5 O)", "Bader_charge_e": 0.62}]}, "end_over_the_start_eV": {"r²SCAN": 0.11, "HSE06": 0.1, "DD-PBE0": 0.1, "HISS": 0.09, "HSE06, relaxed": 0.09}, "barrier_eV": {"r²SCAN": 0.59, "HSE06": 0.61, "DD-PBE0": 0.63, "HISS": 0.66, "HSE06, relaxed": 0.6}, "barrier's_range_across_methods": {"eV": 0.07, "percent_of_their_mean": 11}, "zero-point_change_eV": -0.13, "rates": {"100 °C": {"prefactor_THz": 890.0, "log10_of_the_rate_per_second": {"r²SCAN": 7.0, "HSE06": 6.7, "DD-PBE0": 6.5, "HISS": 6.0, "HSE06, relaxed": 6.9}, "range_in_decades": 0.9, "H's_rate_over_D's": 5.3}, "250 °C": {"prefactor_THz": 230.0, "log10_of_the_rate_per_second": {"r²SCAN": 8.7, "HSE06": 8.5, "DD-PBE0": 8.3, "HISS": 8.0, "HSE06, relaxed": 8.6}, "range_in_decades": 0.7, "H's_rate_over_D's": 3.1}, "400 °C": {"prefactor_THz": 120.0, "log10_of_the_rate_per_second": {"r²SCAN": 9.7, "HSE06": 9.5, "DD-PBE0": 9.4, "HISS": 9.1, "HSE06, relaxed": 9.6}, "range_in_decades": 0.5, "H's_rate_over_D's": 2.4}}}, {"hop": "the proton moves to another O", "saddles_on_the_way": 2, "H_moves_Å": [4.12], "film's_change": {"furthest_move": "O by 0.84 Å", "move_over_0.5_Å": "1 O", "bonds_made": "1 Ga–O"}, "saddle": {"its_unstable_mode_moves_most": "H", "hydrogen": [{"nearest_O_Å": 1.105, "next_O_Å": 1.34, "between_those_O_Å": 2.4, "nearest_O's_metals": "Ga at 1.88 Å (4 O), Ga at 1.91 Å (5 O)", "Bader_charge_e": 0.63}], "atoms_within_3.5_Å_of_the_moving_H_xyz": "H 0.00 0.00 0.00; O -0.17 -1.06 0.26; O 0.48 1.05 -0.68; Ga 2.12 -0.47 -0.13; Ga -1.90 -1.27 -0.53; O -0.70 1.33 2.01; Ga -0.46 1.28 -2.22; O 2.35 1.06 0.94; O -1.68 -0.13 -2.17; In 0.71 2.51 0.89; Ga 0.43 -2.27 1.57; O -2.89 0.16 0.20; O 2.16 -1.59 1.53; Ga -2.48 1.04 1.81; O 0.49 -1.43 -2.92; O 2.52 -2.03 -1.06", "imaginary_wavenumber_cm⁻¹": 324}, "end": {"hydrogen_is": "a hydroxyl", "hydrogen": [{"nearest_O_Å": 1.031, "next_O_Å": 1.59, "between_those_O_Å": 2.62, "nearest_O's_metals": "Ga at 1.92 Å (4 O), Ga at 1.97 Å (5 O), Ga at 2.25 Å (6 O)", "Bader_charge_e": 0.63}]}, "end_over_the_start_eV": {"r²SCAN": 0.2, "HSE06": 0.19, "DD-PBE0": 0.2, "HISS": 0.2, "HSE06, relaxed": 0.2}, "barrier_eV": {"r²SCAN": 0.64, "HSE06": 0.6, "DD-PBE0": 0.6, "HISS": 0.59, "HSE06, relaxed": 0.61}, "barrier's_range_across_methods": {"eV": 0.04, "percent_of_their_mean": 7}, "zero-point_change_eV": -0.08, "rates": {"100 °C": {"prefactor_THz": 44.0, "log10_of_the_rate_per_second": {"r²SCAN": 5.1, "HSE06": 5.5, "DD-PBE0": 5.6, "HISS": 5.7, "HSE06, relaxed": 5.4}, "range_in_decades": 0.6, "H's_rate_over_D's": 2.7}, "250 °C": {"prefactor_THz": 21.0, "log10_of_the_rate_per_second": {"r²SCAN": 7.2, "HSE06": 7.5, "DD-PBE0": 7.6, "HISS": 7.6, "HSE06, relaxed": 7.4}, "range_in_decades": 0.4, "H's_rate_over_D's": 2.0}, "400 °C": {"prefactor_THz": 14.0, "log10_of_the_rate_per_second": {"r²SCAN": 8.4, "HSE06": 8.6, "DD-PBE0": 8.7, "HISS": 8.7, "HSE06, relaxed": 8.6}, "range_in_decades": 0.3, "H's_rate_over_D's": 1.8}}}, {"hop": "the proton moves to another O", "saddles_on_the_way": 2, "H_moves_Å": [4.23], "film's_change": {"furthest_move": "O by 0.73 Å", "move_over_0.5_Å": "1 O", "bonds_made": "1 Ga–O"}, "saddle": {"its_unstable_mode_moves_most": "H", "hydrogen": [{"nearest_O_Å": 1.202, "next_O_Å": 1.26, "between_those_O_Å": 2.41, "nearest_O's_metals": "Ga at 1.84 Å (4 O), In at 2.23 Å (5 O), In at 2.46 Å (6 O)", "Bader_charge_e": 0.62}], "atoms_within_3.5_Å_of_the_moving_H_xyz": "H 0.00 0.00 0.00; O -0.28 0.13 1.16; O 0.52 0.32 -1.11; In 1.38 1.68 0.21; Ga -2.11 -0.13 1.14; O 0.55 -2.29 -0.42; O -2.38 -1.05 -0.46; O 2.74 -0.08 0.22; Ga -0.06 0.27 -2.80; Ga -1.18 -2.34 -1.16; Ga 2.39 -1.73 -0.71; O -0.04 3.13 -0.28; O -1.16 -1.23 -2.81; In 0.40 0.90 3.14", "imaginary_wavenumber_cm⁻¹": 1012}, "end": {"hydrogen_is": "a hydroxyl", "hydrogen": [{"nearest_O_Å": 0.983, "next_O_Å": 1.93, "between_those_O_Å": 2.85, "nearest_O's_metals": "Ga at 1.90 Å (4 O), In at 2.33 Å (6 O), In at 2.47 Å (6 O)", "Bader_charge_e": 0.61}]}, "end_over_the_start_eV": {"r²SCAN": -0.12, "HSE06": -0.09, "DD-PBE0": -0.09, "HISS": -0.09, "HSE06, relaxed": -0.09}, "barrier_eV": {"r²SCAN": 0.67, "HSE06": 0.64, "DD-PBE0": 0.65, "HISS": 0.65, "HSE06, relaxed": 0.64}, "barrier's_range_across_methods": {"eV": 0.03, "percent_of_their_mean": 4}, "zero-point_change_eV": -0.11, "rates": {"100 °C": {"prefactor_THz": 350.0, "log10_of_the_rate_per_second": {"r²SCAN": 5.5, "HSE06": 5.9, "DD-PBE0": 5.8, "HISS": 5.7, "HSE06, relaxed": 5.9}, "range_in_decades": 0.4, "H's_rate_over_D's": 5.5}, "250 °C": {"prefactor_THz": 97.0, "log10_of_the_rate_per_second": {"r²SCAN": 7.6, "HSE06": 7.8, "DD-PBE0": 7.8, "HISS": 7.7, "HSE06, relaxed": 7.8}, "range_in_decades": 0.3, "H's_rate_over_D's": 3.2}, "400 °C": {"prefactor_THz": 52.0, "log10_of_the_rate_per_second": {"r²SCAN": 8.7, "HSE06": 8.9, "DD-PBE0": 8.9, "HISS": 8.8, "HSE06, relaxed": 8.9}, "range_in_decades": 0.2, "H's_rate_over_D's": 2.5}}}]}, {"charge": "−1", "start": {"hydrogen_is": "H on metal", "hydrogen": [{"nearest_O_Å": 2.472, "its_metals": "Ga at 1.54 Å (4 O)", "Bader_charge_e": -0.38}]}, "search": "41 relaxations at neighbouring places, 25 NEBs and 29 saddles", "ionising": "It can give electrons to the conduction band, as it becomes a hydroxyl. In r²SCAN the lowest such way found has its top 1.08 eV over the start. That is only an upper bound, and has no rate, since the band lies well over its true edge at this k-point.", "hops": [{"hop": "H moves among the metals", "saddles_on_the_way": 2, "H_moves_Å": [3.84], "film's_change": {"furthest_move": "Ga by 1.00 Å", "move_over_0.5_Å": "3 Ga and 3 O", "bonds_broken": "3 Ga–O", "bonds_made": "1 Ga–O"}, "saddle": {"its_unstable_mode_moves_most": "H", "hydrogen": [{"nearest_O_Å": 2.442, "its_metals": "Ga at 1.70 Å (4 O), Ga at 2.14 Å (4 O)", "Bader_charge_e": -0.47}], "atoms_within_3.5_Å_of_the_moving_H_xyz": "H 0.00 0.00 0.00; Ga 0.79 -1.50 0.08; Ga -2.00 0.37 -0.65; O -0.90 -2.14 0.75; O 2.44 -0.39 0.01; O -2.11 0.62 1.15; O -1.38 -0.48 -2.16; Ga -1.54 -1.00 1.98; O 1.31 0.45 -2.53; O 0.48 -2.40 -1.55; Ga 0.36 -1.19 -2.93; Ga 2.89 0.32 -1.57; O 0.01 2.95 -1.69; O 1.94 -2.63 1.10", "imaginary_wavenumber_cm⁻¹": 130}, "end": {"hydrogen_is": "H on metal", "hydrogen": [{"nearest_O_Å": 2.556, "its_metals": "Ga at 1.54 Å (3 O)", "Bader_charge_e": -0.37}]}, "end_over_the_start_eV": {"r²SCAN": 0.19, "HSE06": 0.17, "DD-PBE0": 0.16, "HISS": 0.1, "HSE06, relaxed": 0.16}, "barrier_eV": {"r²SCAN": 0.91, "HSE06": 0.91, "DD-PBE0": 0.9, "HISS": 0.9, "HSE06, relaxed": 0.91}, "barrier's_range_across_methods": {"eV": 0.01, "percent_of_their_mean": 1}, "zero-point_change_eV": -0.01, "rates": {"100 °C": {"prefactor_THz": 25.0, "log10_of_the_rate_per_second": {"r²SCAN": 1.1, "HSE06": 1.1, "DD-PBE0": 1.2, "HISS": 1.2, "HSE06, relaxed": 1.2}, "range_in_decades": 0.2, "H's_rate_over_D's": 1.3}, "250 °C": {"prefactor_THz": 23.0, "log10_of_the_rate_per_second": {"r²SCAN": 4.6, "HSE06": 4.6, "DD-PBE0": 4.7, "HISS": 4.7, "HSE06, relaxed": 4.6}, "range_in_decades": 0.1, "H's_rate_over_D's": 1.2}, "400 °C": {"prefactor_THz": 22.0, "log10_of_the_rate_per_second": {"r²SCAN": 6.5, "HSE06": 6.5, "DD-PBE0": 6.6, "HISS": 6.6, "HSE06, relaxed": 6.6}, "range_in_decades": 0.1, "H's_rate_over_D's": 1.1}}}, {"hop": "from H on metal to a hydroxyl", "saddles_on_the_way": 2, "H_moves_Å": [1.52], "film's_change": {"furthest_move": "O by 1.22 Å", "move_over_0.5_Å": "4 O and 3 Ga", "bonds_broken": "6 Ga–O", "bonds_made": "3 Ga–O"}, "saddle": {"its_unstable_mode_moves_most": "H", "hydrogen": [{"nearest_O_Å": 1.317, "next_O_Å": 2.49, "between_those_O_Å": 2.72, "nearest_O's_metals": "Ga at 1.84 Å (4 O), Ga at 1.94 Å (5 O)", "its_metals": "Ga at 1.92 Å (4 O)", "Bader_charge_e": 0.11}], "atoms_within_3.5_Å_of_the_moving_H_xyz": "H 0.00 0.00 0.00; O 1.10 0.10 0.72; Ga -1.88 0.21 -0.35; Ga -0.02 -0.68 -2.17; Ga 2.33 -0.17 -0.76; Ga 0.69 -0.85 2.24; O 1.25 -1.74 -1.28; O -1.78 1.08 1.39; O 1.40 0.69 -2.22; O -0.15 -2.46 1.84; O -2.02 -0.51 -2.27; O 0.46 2.98 0.78; Ga -0.93 2.60 1.95; O -2.59 1.83 -1.20; Ga 2.17 2.40 1.14", "imaginary_wavenumber_cm⁻¹": 1327}, "end": {"hydrogen_is": "a hydroxyl", "hydrogen": [{"nearest_O_Å": 0.984, "next_O_Å": 1.9, "between_those_O_Å": 2.73, "nearest_O's_metals": "Ga at 1.88 Å (4 O), Ga at 2.03 Å (5 O)", "Bader_charge_e": 0.61}], "trapped_electrons": {"of_the_highest_filled_level": "Ga with 3 O has 18% (and gains 0.63 e), Ga with 4 O has 16% (and gains 0.55 e)", "closest_of_those_metals": "Ga–Ga at 2.48 Å, against 3.31 in the perfect film"}}, "end_over_the_start_eV": {"r²SCAN": 0.52, "HSE06": 0.46, "DD-PBE0": 0.47, "HISS": 0.5, "HSE06, relaxed": 0.46}, "barrier_eV": {"r²SCAN": 1.33, "HSE06": 1.38, "DD-PBE0": 1.46, "HISS": 1.62, "HSE06, relaxed": 1.38}, "barrier's_range_across_methods": {"eV": 0.29, "percent_of_their_mean": 20}, "zero-point_change_eV": -0.11, "rates": {"100 °C": {"prefactor_THz": 5400.0, "log10_of_the_rate_per_second": {"r²SCAN": -2.2, "HSE06": -3.0, "DD-PBE0": -3.9, "HISS": -6.1, "HSE06, relaxed": -2.9}, "range_in_decades": 3.9, "H's_rate_over_D's": 5.0}, "250 °C": {"prefactor_THz": 1300.0, "log10_of_the_rate_per_second": {"r²SCAN": 2.3, "HSE06": 1.8, "DD-PBE0": 1.1, "HISS": -0.5, "HSE06, relaxed": 1.8}, "range_in_decades": 2.8, "H's_rate_over_D's": 2.5}, "400 °C": {"prefactor_THz": 730.0, "log10_of_the_rate_per_second": {"r²SCAN": 4.9, "HSE06": 4.5, "DD-PBE0": 4.0, "HISS": 2.7, "HSE06, relaxed": 4.5}, "range_in_decades": 2.2, "H's_rate_over_D's": 2.0}}}]}], "note_on_the_runs": "A run of rough relaxations has up to four, with the time of all and the steps of the longest.", "run_times": ["rough r²SCAN relaxations of a search, in our DFT code, 17 runs (181 atoms): 158 to 1,558 s each on 4 vCPUs (AMD EPYC, Intel Xeon).", "rough r²SCAN bands, with their saddles and descents, in our DFT code, 30 runs (181 atoms): 178 to 2,929 s each on 8 vCPUs (AMD EPYC, Intel Xeon).", "rough r²SCAN bands, with their saddles and descents, in our DFT code, 16 runs (181 atoms): 201 to 4,635 s each on 4 vCPUs (AMD EPYC, Intel Xeon).", "r²SCAN saddle search and single point, in our DFT code, 6 runs (181 atoms): 246 to 831 s each on 8 vCPUs (AMD EPYC, Intel Xeon).", "single points in HSE06, DD-PBE0, HISS, with the search for lower states, in our DFT code, 10 runs (181 atoms): 40 to 68 s each on one H100.", "HSE06 saddle search and single point, in our DFT code, 5 runs (181 atoms): 29 to 78 s each on one H100.", "r²SCAN relaxation and single point, in our DFT code, 5 runs (181 atoms): 180 to 631 s each on 8 vCPUs (AMD EPYC, Intel Xeon).", "HSE06 relaxation and single point, in our DFT code, 5 runs (181 atoms): 25 to 40 s each on one H100.", "the whole cell's rough r²SCAN force constants, by finite differences, in our DFT code, 7 runs (181 atoms): 193 to 248 s each on one H100."]}